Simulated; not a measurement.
{"formula": "InGeMoO6", "space_group": "P4_2nm", "property": "infrared spectrum", "method": {"name": "r²SCAN+U (U = 2.7 eV on Mo), from the harmonic vibrations at Γ and the Born charges, with those charges from Berry phases, and with the electronic permittivity in HSE06", "program": "dft", "known_error": "In our tests of r²SCAN on 200 measured infrared and Raman lines of 41 crystals, half of the frequencies were within 1.6% and nine in ten within 7%, soft ones worst, but no intensity was compared with a measurement; none of those tests was on a magnet."}, "notes": ["In our tests HSE06's electronic permittivity was 5% below the measured one in MnO, and 7 to 25% below PBEsol+U's in four oxides.", "By symmetry, the optical modes are 3B1 + 9B2, seen in Raman spectra alone; 8A1 + 14E, seen in both Raman and infrared spectra; and 3A2, seen in neither.", "Only a few kinds of bond are examined in naming a mode's motion, so it may also stretch others.", "The lines are at their harmonic, transverse frequencies. Stability away from Γ wasn't calculated. Intensities are areas, averaged over directions and for a mole of the formula as it's written. A relative one has the largest as 100, and is null where symmetry forbids the line. Brackets give the direction of the field that is absorbed. Only the main shares of the kinetic energy are given.", "The remaining notes are on the crystal's structure and ground state.", "The gap in r²SCAN+U may be too narrow, but a U on Mo or W can also open a gap in a crystal that is really a metal.", "r²SCAN+U can choose the wrong magnetic order, or give one to a crystal that really has none.", "A U can give moments to a compound with one d electron that really has none, as it does the metal SrVO₃, and VO₂, whose ions really pair."], "values": {"infrared_active_lines": 22, "strongest_line_cm-1": 391, "its_intensity_km_per_mol": 3377, "total_intensity_km_per_mol": 11616, "highest_polar_longitudinal_frequency_cm-1": 792, "lines": [{"frequency_cm-1": 100, "symmetry": "E (⊥ c)", "relative_intensity": 4, "raman_active": true, "kinetic_energy": "In 69%, Mo 25%"}, {"frequency_cm-1": 121, "symmetry": "E (⊥ c)", "relative_intensity": 5, "raman_active": true, "kinetic_energy": "Ge 52%, Mo 26%"}, {"frequency_cm-1": 139, "symmetry": "B2", "relative_intensity": null, "raman_active": true, "kinetic_energy": "In 52%, Mo 21%, Ge 19%"}, {"frequency_cm-1": 139, "symmetry": "B1", "relative_intensity": null, "raman_active": true, "kinetic_energy": "O 100%"}, {"frequency_cm-1": 177, "symmetry": "E (⊥ c)", "relative_intensity": 52, "raman_active": true, "kinetic_energy": "O 58%, In 34%"}, {"frequency_cm-1": 208, "symmetry": "A2", "relative_intensity": null, "raman_active": false, "kinetic_energy": "O 100%"}, {"frequency_cm-1": 225, "symmetry": "E (⊥ c)", "relative_intensity": 33, "raman_active": true, "kinetic_energy": "O 38%, In 26%, Ge 25%"}, {"frequency_cm-1": 241, "symmetry": "B2", "relative_intensity": null, "raman_active": true, "kinetic_energy": "In 40%, Mo 28%, Ge 18%"}, {"frequency_cm-1": 246, "symmetry": "A1 (∥ c)", "relative_intensity": 2, "raman_active": true, "kinetic_energy": "In 67%, Ge 16%"}, {"frequency_cm-1": 259, "symmetry": "A2", "relative_intensity": null, "raman_active": false, "kinetic_energy": "O 100%"}, {"frequency_cm-1": 273, "symmetry": "E (⊥ c)", "relative_intensity": 9, "raman_active": true, "kinetic_energy": "Mo 50%, O 35%"}, {"frequency_cm-1": 280, "symmetry": "B2", "relative_intensity": null, "raman_active": true, "kinetic_energy": "Ge 46%, Mo 30%, O 24%"}, {"frequency_cm-1": 300, "symmetry": "E (⊥ c)", "relative_intensity": 3, "raman_active": true, "kinetic_energy": "O 52%, Mo 22%, Ge 21%"}, {"frequency_cm-1": 319, "symmetry": "E (⊥ c)", "relative_intensity": 24, "raman_active": true, "kinetic_energy": "O 65%, Ge 33%"}, {"frequency_cm-1": 322, "symmetry": "A1 (∥ c)", "relative_intensity": 2, "raman_active": true, "kinetic_energy": "Ge 55%, Mo 39%"}, {"frequency_cm-1": 331, "symmetry": "E (⊥ c)", "relative_intensity": 2, "raman_active": true, "kinetic_energy": "O 33%, Ge 30%, Mo 25%"}, {"frequency_cm-1": 334, "symmetry": "B1", "relative_intensity": null, "raman_active": true, "kinetic_energy": "O 100%"}, {"frequency_cm-1": 391, "symmetry": "A1 (∥ c)", "relative_intensity": 100, "raman_active": true, "kinetic_energy": "O 69%, Mo 22%", "motion": "stretches Mo–O"}, {"frequency_cm-1": 426, "symmetry": "B1", "relative_intensity": null, "raman_active": true, "kinetic_energy": "O 100%"}, {"frequency_cm-1": 444, "symmetry": "A2", "relative_intensity": null, "raman_active": false, "kinetic_energy": "O 100%"}, {"frequency_cm-1": 445, "symmetry": "E (⊥ c)", "relative_intensity": 0, "raman_active": true, "kinetic_energy": "O 99%"}, {"frequency_cm-1": 471, "symmetry": "E (⊥ c)", "relative_intensity": 23, "raman_active": true, "kinetic_energy": "O 98%", "motion": "stretches Mo–O"}, {"frequency_cm-1": 488, "symmetry": "E (⊥ c)", "relative_intensity": 5, "raman_active": true, "kinetic_energy": "O 95%", "motion": "stretches Mo–O"}, {"frequency_cm-1": 504, "symmetry": "B2", "relative_intensity": null, "raman_active": true, "kinetic_energy": "O 94%"}, {"frequency_cm-1": 512, "symmetry": "E (⊥ c)", "relative_intensity": 18, "raman_active": true, "kinetic_energy": "O 96%", "motion": "stretches Ge–O"}, {"frequency_cm-1": 513, "symmetry": "A1 (∥ c)", "relative_intensity": 1, "raman_active": true, "kinetic_energy": "O 100%"}, {"frequency_cm-1": 544, "symmetry": "A1 (∥ c)", "relative_intensity": 1, "raman_active": true, "kinetic_energy": "O 97%"}, {"frequency_cm-1": 545, "symmetry": "B2", "relative_intensity": null, "raman_active": true, "kinetic_energy": "O 97%", "motion": "stretches Ge–O and Mo–O"}, {"frequency_cm-1": 600, "symmetry": "A1 (∥ c)", "relative_intensity": 2, "raman_active": true, "kinetic_energy": "O 98%", "motion": "stretches Mo–O"}, {"frequency_cm-1": 613, "symmetry": "E (⊥ c)", "relative_intensity": 47, "raman_active": true, "kinetic_energy": "O 95%", "motion": "stretches Ge–O"}, {"frequency_cm-1": 624, "symmetry": "B2", "relative_intensity": null, "raman_active": true, "kinetic_energy": "O 84%"}, {"frequency_cm-1": 640, "symmetry": "E (⊥ c)", "relative_intensity": 8, "raman_active": true, "kinetic_energy": "O 94%", "motion": "stretches Mo–O"}, {"frequency_cm-1": 655, "symmetry": "B2", "relative_intensity": null, "raman_active": true, "kinetic_energy": "O 89%", "motion": "stretches Ge–O"}, {"frequency_cm-1": 736, "symmetry": "B2", "relative_intensity": null, "raman_active": true, "kinetic_energy": "O 91%", "motion": "stretches Mo–O"}, {"frequency_cm-1": 742, "symmetry": "A1 (∥ c)", "relative_intensity": 2, "raman_active": true, "kinetic_energy": "O 99%", "motion": "stretches Ge–O"}, {"frequency_cm-1": 790, "symmetry": "A1 (∥ c)", "relative_intensity": 0, "raman_active": true, "kinetic_energy": "O 100%", "motion": "stretches Mo–O"}, {"frequency_cm-1": 817, "symmetry": "B2", "relative_intensity": null, "raman_active": true, "kinetic_energy": "O 100%", "motion": "stretches Mo–O and Ge–O"}]}, "structure": {"cell": {"a": 4.61, "c": 9.335}, "sites": [["In", "2a", 0, 0, 0], ["Ge", "2a", 0, 0, 0.3349], ["Mo", "2a", 0, 0, 0.666], ["O", "4c", 0.1802, 0.1802, 0.4969], ["O", "4c", 0.2055, 0.2055, 0.1849], ["O", "4c", 0.213, 0.213, 0.8251]], "relaxed_in": "r²SCAN+U (U = 2.7 eV on Mo)", "starting_structure": "a calculated one from the Alexandria database"}, "ground_state": {"method": "r²SCAN+U", "program": "dft", "energy_above_hull_meV_per_atom": 43, "magnetic_order": "antiferromagnetic"}, "notes_on_the_results": {"notes": ["The Born charges, as means over directions and each element's atoms, are 3.66 for In, 4.87 for Ge, 6.71 for Mo and −2.54 for O. A line's dipole needn't follow from the mean Born charges, since their principal values run from 5.19 to 8.08 for Mo and from −5.09 to −1.39 for O."]}, "run_times": {"this_property": ["r²SCAN+U finite-difference Γ-point phonons with their ground state (18 atoms, 64 k-points, spin-polarised): 5.4 min on 16 vCPUs (Intel Xeon).", "r²SCAN+U single point with Berry-phase polarisation, 22 runs (18 atoms, 147 k-points, spin-polarised): 9 to 67 s each on 16 vCPUs, summing to 8.9 min.", "HSE06 single point (18 atoms, 32 k-points, spin-polarised): 3.0 min on 16 vCPUs (Intel Xeon).", "HSE06 DFPT permittivity and Born charges with their ground state (18 atoms, 32 k-points, further k-points of its own for the field's response, spin-polarised): 7.5 min on 32 vCPUs (Intel Xeon).", "Together these used 8.6 vCPU-hours."]}}